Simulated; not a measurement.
{"film": "amorphous In–Zn oxide (In:Zn = 2:1)", "defect": "an oxygen vacancy", "method": "Plane-wave PAW DFT in VASP 6.6.1, with the potentials In_d, Ga_d_GW, Zn, O and H, at 450 eV, in a periodic amorphous cell of about 72 metal atoms, made self-consistent at the one k-point (¼, ¼, ¼). Each run begins with a rough one in PBEsol, which in a charged cell gives a BRMIX warning, as it starts from neutral atoms. Every run is a single point at a structure that r²SCAN relaxed in our DFT code, in a cell that a learned potential had quenched. A defect's structure is a minimum from a search about one site. It needn't be the lowest there, nor its charge the stable one. The cell has one defect for about 100 O, and a uniform background cancels any charge. Its O are matched to the perfect film's by the least movement, which also names any vacant site, and a distance from the defect is from the nearest of that site and its H. r²SCAN and LAK are meta-GGAs, and HSE06 is a screened hybrid. A quadrupole coupling, as NMR sees it, is C_Q = eQV_zz/h, where V_zz is the largest principal value in size of the electric field gradient at the nucleus, with the atoms at rest and no spin. η is that tensor's asymmetry, from 0 to 1, and near 1 the sign of C_Q means little. Q is 2.85783 for ²H, −25.58 for ¹⁷O, 772 for ¹¹⁵In, 107 for ⁷¹Ga and 122 for ⁶⁷Zn, in mb (Pyykkö, Mol. Phys. 116, 1328, 2018), the last good to 8%. The cores are frozen, so their polarisation is left out. The atoms described are any H, any hydroxyl's O, the nearest metal to any H on metal and, where electrons are trapped, the nearby metal or pair of metals whose spheres gain most s electrons in r²SCAN. Beside an H, those must also match the metals that hold the electrons in our DFT code. If that leaves no O or no metal, the most changed one is added, which is that within 4 Å whose 1s level the defect moves most, up or down. In, Ga and Zn count as bonded to O within 2.65, 2.35 and 2.5 Å, and to H within 2.45, 2.2 and 2.25, and H to O within 1.3.", "film's_making": "The film is modelled by 8 cubic, periodic and stoichiometric cells of 168 atoms, with no surface and no hydrogen of their own. A learned potential cooled each from a melt, at 30 K/ps from 1,900 to 700 K, at no pressure. Most compositions were cooled more slowly, but those like this one then tend to crystallise. r²SCAN relaxed the cells to zero pressure, though a cube keeps a shear stress of about 1 GPa, and aged them: it put a vacancy (neutral, and +2) or a proton at each O, or a hydride beside each metal atom, relaxed, undid that and relaxed again, and kept any form that was over 0.04 eV lower with no O–O or metal–metal bond. A wider search can still find lower ones. A sputtered or ALD film isn't made so, and its structure may differ.", "known_errors": "Against PySCF's r²SCAN with all electrons in 11 small molecules, the gradients at In, Ga and Zn were on average 10 to 12% too small with the usual potentials, and 2 to 4% with semicore ones, which free the next s and p shells. With either they were about 4% too small at O, and 3% too large at H. In four cells of amorphous InGaZnO₄, semicore potentials raised In's by 10%, Ga's by 9% and Zn's by 4%. No value here is corrected for that. In five defects' cells with the usual potentials, a cutoff of 600 eV or four k-points moved an element's in r²SCAN by under 1% on average. No larger cell was tried, and no second code has repeated a film.", "lab_check": "Against seven measured couplings of Zn, Ga and O in crystalline oxides and hydroxides, r²SCAN's median miss was 20%, which misses our bar of 15%, LAK's 20% and HSE06's 18%. r²SCAN's were 20 to 26% too small at three Ga, 43% at the one Zn, and up to 17% too large at three O. With semicore potentials, which we tried afterwards, its median miss was 18%. We found none at In or H, or in a film.", "series": "Quadrupole couplings: oxygen vacancies in amorphous In–Zn oxide (In:Zn = 2:1)", "cell": {"name": "cell 6, site 77", "atoms_with_no_defect": "In48 Zn24 O96", "side_Å": 13.01, "film's_density_g/cm³": 6.48}, "charge": "+2", "metals_about_the_vacant_site_in_the_perfect_film": "In3", "atoms_within_4_Å_of_the_defect_or_described_below,_by_their_numbers_in_this_cell,_xyz_in_Å": "the vacant site: 0.00 0.00 0.00; In 13: -0.07 -2.42 -0.23; In 22: -1.53 0.50 1.89; O 132: 1.79 -1.84 0.55; O 92: -1.00 -1.64 -1.90; O 126: -2.68 0.38 0.03; O 73: -0.97 2.38 0.90; Zn 68: 0.96 2.43 1.10; O 111: -0.02 -0.69 2.76; O 75: 1.82 2.38 -0.75; O 94: -1.66 -2.42 1.11; In 6: 1.33 1.34 -2.55; O 93: 1.97 1.20 2.25; In 33: -2.81 -0.71 -1.82; O 74: 2.63 -0.22 -2.22; In 28: -2.33 2.42 -0.79; In 20: 2.33 -1.06 2.38; O 159: -0.59 3.07 -2.06; O 153: -0.29 0.72 -3.68", "about_this_form": ["A wider search in r²SCAN has since found a lower form at this site and charge."], "nuclei": [{"nucleus": "¹⁷O of atom 132", "is": "the most changed O within 4 Å", "neighbours_(and_how_many_O_each_metal_has)": "Zn at 1.92 Å (3 O), In at 2.06 Å (6 O), In at 2.09 Å (4 O)", "from_the_defect_Å": 2.63, "in_the_perfect_film": "Zn at 1.88 Å (3 O), In at 2.04 Å (6 O), In at 2.13 Å (5 O)", "moved_from_there_Å": 0.3, "in_the_perfect_film_in_r²SCAN": {"C_Q_MHz": 5.71, "η": 0.6}, "C_Q_MHz": {"r²SCAN": 5.98, "LAK": -5.48, "HSE06": 6.26}, "η": {"r²SCAN": 0.96, "LAK": 0.99, "HSE06": 0.96}}, {"nucleus": "¹¹⁵In of atom 13", "is": "the most changed metal within 4 Å", "neighbours": "O at 2.07, 2.08, 2.09 and 2.13 Å; nearest metal Zn at 3.22 Å", "from_the_defect_Å": 2.43, "in_the_perfect_film": "O at 2.12, 2.12, 2.13, 2.15 and 2.23 Å; nearest metal Zn at 3.32 Å", "moved_from_there_Å": 0.27, "in_the_perfect_film_in_r²SCAN": {"C_Q_MHz": 119, "η": 0.17}, "C_Q_MHz": {"r²SCAN": 136, "LAK": 133, "HSE06": 145}, "η": {"r²SCAN": 0.9, "LAK": 0.9, "HSE06": 0.87}}], "other_atoms_within_4_Å": {"columns": "the atom (and its neighbours), its distance from the defect in Å, C_Q in MHz in the perfect film in r²SCAN, the same here in r²SCAN, LAK and HSE06, and η here in r²SCAN", "rows": ["In 22 (5 O, was 6 O) 2.48 219 -178 -175 -190 0.48", "O 92 (In3) 2.70 5.12 5.49 5.04 5.80 0.82", "O 126 (In4) 2.71 1.74 1.95 1.83 2.00 0.83", "O 73 (In2Zn2) 2.72 4.07 3.85 3.60 4.04 0.28", "Zn 68 (4 O) 2.83 -15.3 -15.1 -15.3 -15.6 0.24", "O 111 (In4) 2.84 3.17 3.60 3.24 3.90 0.69", "O 75 (In3Zn) 3.09 -1.68 -3.15 -2.98 -3.23 0.31", "O 94 (In2Zn) 3.14 2.89 3.87 3.59 4.01 0.79", "In 6 (5 O, was 4 O) 3.18 172 291 286 307 0.77", "O 93 (In3Zn) 3.22 1.58 -1.09 -1.00 -1.17 0.69", "In 33 (5 O) 3.43 118 92 89 96 0.38", "O 74 (In3) 3.45 5.04 4.83 4.45 5.03 0.46", "In 28 (6 O) 3.46 -130 -146 -145 -155 0.72", "In 20 (6 O) 3.50 -328 -283 -280 -298 0.31", "O 159 (In4Zn, was In3Zn) 3.74 -2.14 -1.49 -1.36 -1.63 0.94", "O 153 (In3) 3.76 6.01 4.38 4.11 4.58 0.51"]}, "run_times": ["r²SCAN ground state, with core levels and field gradients, in VASP, 2 runs (167 to 168 atoms): 589 to 707 s each on 16 vCPUs (AMD EPYC, Intel Xeon).", "LAK ground state, with core levels and field gradients, in VASP (167 atoms): 963 s on 16 vCPUs (AMD EPYC).", "HSE06 ground state, with core levels and field gradients, in VASP (167 atoms): 2,293 s on 16 vCPUs (AMD EPYC)."]}